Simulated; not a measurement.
{"formula": "C4H10N2O2", "space_group": "Pnma", "property": "Bader charges", "method": {"name": "r²SCAN+rVV10, with Bader's analysis of the density", "program": "our DFT code", "known_error": "In our tests on over 100 crystals, our DFT code's and VASP's mean charges of an element differed by 0.01 e in the median, and by about 0.3 e at most, in perchlorates, where our DFT code's match a calculation with all the electrons."}, "notes": ["Sites are numbered by element in the order of the structure's list, and are given only where an element's atoms differ by 0.05 e or more.", "A Bader charge is not an oxidation state: in a salt it's usually smaller, and in an alloy it also counts how the atoms share the space.", "Our own script averages the atoms' charges, and gives any maximum of the density on a bond between two like atoms of a non-metal or metalloid to those atoms.", "The remaining notes are on the crystal's structure and ground state.", "In a crystal of molecules, the gap in r²SCAN+rVV10 was typically 35 to 45% narrower than by G₀W₀ in our tests."], "caution": "The crystal's structure or ground state is in some doubt; see the notes after the results.", "structure": {"cell": {"a": 9.115, "b": 9.252, "c": 7.848}, "sites": [["C", "4c", 0.0529, 0.25, 0.1078], ["C", "4c", 0.1367, 0.25, 0.274], ["C", "4c", 0.3165, 0.25, 0.745], ["C", "4c", 0.3924, 0.25, 0.9131], ["H", "4c", 0.4357, 0.25, 0.362], ["H", "4c", 0.5106, 0.25, 0.8906], ["H", "8d", 0.0753, 0.1531, 0.033], ["H", "8d", 0.1335, 0.6532, 0.4861], ["H", "8d", 0.1895, 0.5302, 0.2315], ["H", "8d", 0.2582, 0.6257, 0.0498], ["O", "8d", 0.1677, 0.1299, 0.3413], ["N", "8d", 0.2143, 0.6261, 0.1711]], "relaxed_in": "r²SCAN+rVV10", "starting_structure": "a measured one from the Crystallography Open Database"}, "values": {"mean_charges_e": {"C": 0.74, "H": 0.24, "O": -1.29, "N": -1.39}, "charges_of_unlike_sites_e": {"C1": -0.05, "C2": 1.72, "C3": 1.31, "C4": -0.02, "H1": 0.07, "H2": 0.08, "H3": 0.02, "H4": 0.06, "H5": 0.53, "H6": 0.52}, "mean_basin_volumes_Å3": {"C": 7.9, "H": 5.1, "O": 17.5, "N": 17.8}}, "ground_state": {"method": "r²SCAN+rVV10", "program": "our DFT code", "energy_above_hull_meV_per_atom": 68, "magnetic_order": "none"}, "notes_on_the_results": {"notes": ["The basins leave out 7% of the cell, where the density is under 0.001 electrons per bohr³.", "The remaining notes are on the crystal's structure and ground state.", "Its volume ends 8% smaller and its cell's a ends 9% shorter than in the measured structure from which it began. The calculation leaves out thermal and zero-point expansion.", "Another structure of this formula, a measured one (COD 9007523) in space group R3c, made of separate C₂H₅ON molecules, lies 7 meV per atom below the crystal."]}, "run_times": {"this_property": ["Our DFT code, r²SCAN+rVV10 single point with Bader charges (72 atoms, 54 k-points): 32 s on 16 vCPUs (Intel Xeon)."]}}